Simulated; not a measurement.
{"formula": "BaLa4Cu5O12", "space_group": "P4/m", "property": "altermagnetism and spin splitting", "method": {"name": "r²SCAN+U (U = 3 eV on Cu)", "program": "dft", "known_error": "Its classing of a given order agreed with a second analysis for all 137 antiferromagnets in our tests, so it is as sure as the calculated order and structure."}, "notes": ["The remaining notes are on the crystal's structure and ground state.", "In our tests on ten oxides and oxychlorides of divalent Cu, the gap in r²SCAN with a U missed measured ones by 0.4 eV on average, and was from 1.0 too narrow to 0.4 too wide.", "r²SCAN+U can choose the wrong magnetic order, or give one to a crystal that really has none."], "values": {"is_altermagnet": false, "largest_spin_moment_within_a_sphere_μB": 0.58}, "structure": {"cell": {"a": 8.684, "c": 3.853}, "sites": [["Ba", "1a", 0, 0, 0], ["La", "4j", 0.2014, 0.3737, 0], ["Cu", "1d", 0.5, 0.5, 0.5], ["Cu", "4k", 0.0955, 0.6712, 0.5], ["O", "4j", 0.0891, 0.6513, 0], ["O", "4k", 0.1055, 0.2332, 0.5], ["O", "4k", 0.2873, 0.5526, 0.5]], "relaxed_in": "r²SCAN+U (U = 3 eV on Cu)", "starting_structure": "a calculated one from the Materials Project"}, "ground_state": {"method": "r²SCAN+U", "program": "dft", "energy_above_hull_meV_per_atom": 12, "magnetic_order": "antiferromagnetic"}, "notes_on_the_results": {"notes": ["In the calculated order, spins are parallel out to 3.40 Å, and opposed in all of the Cu1–Cu2 pairs at 3.81 Å and in all of the Cu1–Cu1 pairs at 3.85 Å. An element's sites are numbered as they come in the structure. The real crystal's pattern can be another.", "It isn't an altermagnet, since a translation takes one spin's atoms to the other's, which makes the two spins' bands the same at every k-point. None of the orders that were searched is one."]}}